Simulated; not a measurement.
{"formula": "C5H5NO3SZn", "space_group": "P2_1/c", "property": "spin–orbit splittings at the band edges", "method": {"name": "r²SCAN with spin–orbit coupling", "program": "dft", "known_error": "In our tests on 11 semiconductors with no atom heavier than tellurium, r²SCAN's split-off energies were typically 5% under the measured ones (in Carrier and Wei, arXiv:cond-mat/0403409), while its gaps are usually too narrow, and its spin splittings have had only one test against measurement (Sakano et al., arXiv:1205.3005)."}, "notes": ["The bands, and so the gap, were made self-consistent with spin–orbit coupling, with no atom moved.", "The crystal has an inversion, which with time reversal keeps every level twofold, so no band's spins are split.", "Coordinates of k are in the reciprocal axes of the conventional cell.", "The remaining notes are on the crystal's structure and ground state.", "The gap in r²SCAN+rVV10 is typically 20 to 30% too narrow, by our tests."], "values": {"r²SCAN_gap_without_the_coupling_eV": 2.98, "r²SCAN_gap_with_the_coupling_eV": 2.98, "valence_top_at": "Γ", "conduction_bottom_at": "zone-boundary point k = (0.5, 0, 0)", "valence_spin_splitting_meV": 0, "valence_spin_splitting_coefficient_α_eV_Å": 0, "conduction_spin_splitting_meV": 0, "conduction_spin_splitting_coefficient_α_eV_Å": 0}, "structure": {"cell": {"a": 5.027, "b": 7.706, "c": 17.409, "beta": 96.29}, "sites": [["N", "4e", 0.2258, 0.0898, 0.3026], ["H", "4e", 0.1167, 0.0566, 0.7192], ["H", "4e", 0.1197, 0.0459, 0.863], ["H", "4e", 0.2496, 0.1158, 0.0821], ["H", "4e", 0.4008, 0.7566, 0.3279], ["H", "4e", 0.4284, 0.7351, 0.185], ["Zn", "4e", 0.2095, 0.0791, 0.4191], ["C", "4e", 0.0388, 0.4834, 0.6744], ["C", "4e", 0.038, 0.4889, 0.7539], ["C", "4e", 0.2426, 0.1069, 0.144], ["C", "4e", 0.4234, 0.1756, 0.2732], ["C", "4e", 0.4382, 0.1866, 0.1945], ["O", "4e", 0.1698, 0.6222, 0.07], ["O", "4e", 0.2529, 0.6673, 0.9367], ["O", "4e", 0.43, 0.2729, 0.4572], ["S", "4e", 0.2697, 0.7593, 0.015]], "relaxed_in": "r²SCAN+rVV10", "starting_structure": "a measured one from the Crystallography Open Database"}, "ground_state": {"method": "r²SCAN+rVV10", "program": "dft", "energy_above_hull_meV_per_atom": 263, "magnetic_order": "none"}, "notes_on_the_results": {"notes": ["Without the coupling, neither edge is a threefold level that lies clear of the other bands, so no split-off energy is given.", "The remaining notes are on the crystal's structure and ground state.", "Its volume ends 9% smaller and its cell's b ends 12% shorter than in the measured structure from which it began. The calculation leaves out thermal and zero-point expansion."]}, "run_times": {"this_property": ["r²SCAN single point, 2 runs (64 atoms): 8 s (16 k-points) and 19 s (75 k-points) on 16 vCPUs (AMD EPYC).", "r²SCAN single point with band energies, 3 runs (64 atoms, 16 k-points): from 8 s (bands at 8 k-points) to 25 s (bands at 49 k-points) on 16 vCPUs (AMD EPYC), summing to 56 s.", "r²SCAN+SOC single point with band energies (64 atoms, 16 k-points, with a search for the band edges over many further k-points): 29 s on 16 vCPUs (AMD EPYC).", "Together these used 30 vCPU-minutes."]}}